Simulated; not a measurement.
{"material": "amorphous Sb₅₁Ge₁₇Se₂₆Te₆", "nominal_atomic_percent": {"Ge": 17.0, "Sb": 51.0, "Se": 26.0, "Te": 6.0}, "how_its_cells_were_made": "A learned potential (a NEP) cooled 6 melts of about 100 atoms (starting temperature 1200 K) at 0.7 K/ps, under 0.3 GPa, and another, PET-MAD, annealed them. VASP, in r²SCAN+rVV10 without spin, then relaxed each glass's atoms and volume at 0 K. The melts were cooled under a load, which was chosen to bring six trial glasses near their measured densities. So fast a quench leaves more disorder than a real glass has, and the composition may really crystallise or unmix.", "cell": "Number 6 of 6. One cell's values scatter about the glass's.", "atoms_in_the_cell": {"Ge": 17, "Sb": 52, "Se": 26, "Te": 6}, "structure": {"method": "A learned potential's quench, last relaxed in r²SCAN+rVV10 by our DFT code.", "cubic_cell_side_angstrom": 14.452, "positions_angstrom": {"Ge": [[8.33, 13.4, 14.26], [13.31, 14.13, 1.91], [7.48, 12.92, 10.32], [8.21, 4.07, 9.18], [3.09, 6.57, 8.64], [10.61, 14.19, 0.4], [5.1, 1.67, 1.41], [9.09, 7.27, 7.23], [13.23, 13.86, 13.82], [11.34, 2.47, 10.08], [9.18, 13.0, 6.3], [10.68, 7.77, 3.92], [5.66, 13.46, 8.78], [10.31, 10.37, 8.4], [12.87, 1.85, 13.32], [0.55, 6.38, 13.91], [4.8, 2.86, 8.35]], "Sb": [[11.72, 13.12, 11.58], [8.16, 3.58, 13.38], [6.81, 13.69, 2.03], [4.4, 10.27, 4.09], [13.53, 14.38, 5.57], [4.88, 0.4, 13.02], [0.42, 3.9, 7.3], [4.75, 11.05, 7.85], [12.75, 10.41, 2.59], [10.95, 11.0, 5.82], [4.87, 8.03, 5.92], [9.38, 2.22, 1.25], [9.82, 13.0, 9.0], [8.83, 2.66, 5.64], [6.1, 9.04, 2.12], [1.62, 8.21, 12.08], [0.97, 12.53, 10.19], [6.19, 6.59, 3.77], [7.94, 11.17, 3.2], [1.62, 11.0, 0.04], [2.37, 1.2, 1.21], [2.41, 6.79, 4.88], [1.59, 5.75, 10.6], [12.87, 8.05, 5.55], [14.19, 5.48, 4.91], [12.89, 2.12, 3.27], [4.4, 7.34, 12.35], [12.28, 8.83, 9.39], [11.58, 6.49, 7.61], [7.59, 0.41, 12.17], [6.04, 0.84, 6.91], [7.77, 10.83, 13.87], [6.72, 10.52, 11.24], [2.87, 12.89, 2.08], [1.34, 13.38, 12.92], [1.85, 9.09, 3.2], [2.74, 10.17, 9.83], [7.6, 3.81, 3.24], [3.63, 4.44, 12.3], [11.66, 6.35, 0.56], [12.01, 3.42, 0.87], [11.14, 8.53, 12.08], [0.16, 2.33, 11.38], [5.08, 12.39, 0.13], [1.32, 2.73, 3.43], [4.02, 14.19, 5.01], [1.7, 1.26, 5.93], [13.53, 4.64, 9.83], [11.29, 4.17, 5.2], [3.76, 5.33, 2.72], [3.71, 14.09, 10.46], [8.57, 7.19, 11.62]], "Se": [[9.18, 1.86, 8.92], [13.48, 10.59, 0.12], [8.71, 8.43, 5.17], [8.29, 9.01, 8.67], [1.82, 8.26, 7.58], [11.31, 12.83, 2.48], [1.68, 4.2, 14.03], [4.25, 11.14, 11.82], [5.31, 2.57, 3.77], [14.07, 6.64, 1.68], [5.01, 7.49, 9.78], [9.86, 5.24, 10.44], [13.16, 0.59, 9.97], [2.91, 1.94, 9.46], [6.14, 3.6, 10.26], [7.56, 5.4, 7.24], [13.27, 11.15, 11.02], [12.93, 5.87, 12.61], [8.67, 6.11, 14.04], [3.77, 4.78, 7.1], [10.66, 1.65, 12.37], [10.22, 5.63, 2.97], [7.07, 12.06, 5.55], [10.5, 9.08, 1.92], [9.76, 0.35, 4.77], [9.9, 10.87, 12.07]], "Te": [[12.48, 2.34, 7.13], [13.08, 12.21, 7.32], [3.11, 7.66, 1.15], [5.62, 4.08, 0.23], [0.34, 12.6, 3.54], [2.6, 12.23, 6.53]]}}, "density": {"method": "The volume that VASP's r²SCAN+rVV10 gave after the learned potential's quench.", "known_error": "It was about 4% under the measured density in 32 chalcogenide glasses and films.", "g_per_cm3": 5.71}, "thermal_conductivity": {"method": "Calculated by the harmonic theory of Allen and Feldman, in r²SCAN+rVV10 without spin, by our plane-wave PAW DFT code. That relaxed the cell's atoms again at its volume, to 0.003 eV/Å, and found its force constants by perturbation theory, at 300 eV and Γ. They were interpolated to 4×4×4 wavevectors. The long-ranged forces of the Born charges are left out in this cell, and the levels there are smeared by 0.05 eV. A mode's diffusivity sums its couplings to the others by the heat flux, and we gave that sum's delta function a Gaussian's standard deviation of 0.34 meV, which is four spacings of the lower half of the modes. The modes have Bose–Einstein statistics, and the structure is frozen at every temperature. Anharmonicity, the long free paths of sound waves, any electrons' heat and a film's interfaces are left out.", "known_error": "It usually reads low, and it failed its check on changes. For about 35 chalcogenide glasses and films at room temperature, it gave a median of about 0.75 of the measured value, and 0.6 to 1.15 for eight in ten. Most bulk selenides read about 0.7, as did Ge₂Sb₂Te₅, the best-measured film, while one laboratory's films and two Te-rich glasses mostly read high. It followed the changes among bulk Ge–Ga–Se glasses, but among like tellurides it did worse than assuming none. Other temperatures are unchecked, and many such glasses soften or crystallise below 600 K.", "at_300_k_w_per_m_k": 0.177, "along_x_y_and_z_at_300_k_w_per_m_k": [0.17, 0.176, 0.184], "by_temperature_w_per_m_k": {"100 K": 0.164, "150 K": 0.172, "200 K": 0.175, "250 K": 0.176, "300 K": 0.177, "400 K": 0.178, "500 K": 0.178, "600 K": 0.178}, "notes_on_the_results": {"cautions": ["Its response to a field was very uneven, or off by over 10% by the program's estimate, so it was run again without the field."]}}, "run_times": ["r²SCAN+rVV10 relaxation, perturbation theory with a field and Allen–Feldman sums in our DFT code (101 atoms): 1,289 s on 16 vCPUs (AMD EPYC).", "r²SCAN+rVV10 relaxation, perturbation theory and Allen–Feldman sums in our DFT code (101 atoms): 991 s on 16 vCPUs (AMD EPYC)."]}